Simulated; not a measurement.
{"material": "Ca", "space_group": "Fm-3m (225)", "method": "Plane-wave PAW DFT in our DFT code, on a perfect, fully ordered crystal, which may really be disordered, or stable only at another pressure or temperature. The main method, r²SCAN, relaxed it at 0 K within its space group, and searched its primitive cell for a lower electronic or magnetic state. Its Fermi surface is in r²SCAN, PBEsol, LAK (the meta-GGA of Lebeda, Aschebrock and Kümmel) and HSE06, all from that structure and any moments, with no further search. Spin–orbit coupling is left out unless it's named. The interpolated bands were cut into sheets at a row of energies, for a thermal mean at 295 K, and Chambers's formula was summed over the electrons' semiclassical orbits on them, without magnetic breakdown. Except in any section on phonons, the scattering isn't calculated. Every state is assumed to have either the same mean free path λ or the same relaxation time, whose size then cancels from the weak-field Hall coefficient. In PBEsol the sheets are the program's coarser ones, since the run with the usual ones failed. The Hall tensors for assumed scattering in PBEsol, at 295 K, and any bands' parts of them, come instead from further runs, in which our own code summed the weak-field limit of Chambers's formula over the sheets' triangles, with no orbits. Those sheets were cut at the usual accuracy, though in PBEsol without the program's optional refinement.", "definitions": "The Hall tensor R is that of E = (R B) × J, and is negative for electrons. Its mean is a third of its trace. The Hall density is 1/|eR|, from that mean, and counts the carriers only for a single round pocket. ρλ is the resistivity times an equal path, and its mean is that of the mean conductivity. The Hall mobility is the size of the mean R over the mean resistivity, so in an anisotropic metal it mixes directions. It's left out where the anisotropy is extreme, or puts it above the mobility for every choice of axes. The ballistic conductance is per area of the named plane. x lies along a, y in the plane of a and b, and z at right angles to both.", "tests": "Our tests, as shares of a Hall tensor's largest component (or of 0.5e-10 m³/C, if that is more), for assumed scattering: in the main method, finer meshes and sheets moved about 4,000 metals' tensors at 0 K by a median 0.3%, about one in 100 by over 10%, and the worst by 56%. Our own sum over the triangles stands in for the orbits where the usual sheets failed, where ρλ differs over tenfold between directions, or where the tensors at 0 and 295 K lie very far apart. In PBEsol, VASP with BoltzTraP2 repeated 131 cells of up to 8 atoms within a median 2.5% for equal paths and 5% for equal times, though a tenth were over about 20% off, and the worst 73%. The finer settings moved the mean transverse magnetoresistance at 100 T nm by a median 0.3% of itself and up to 20%, where it's over 0.001%. HSE06's k-mesh is twice as coarse as the others', and neither it nor the phonons' meshes were tested.", "lab_check": "Our Hall coefficients missed their lab check, which was fixed beforehand for equal paths. In 16 nonmagnetic elements at room temperature, the main method's differed from the measured ones by a median 59%, and had the wrong sign in 5 of the 14 that aren't near zero. For equal times they differed by 41%, with one of those signs wrong and another value near zero, and with the phonons' own scattering by 24% (in 15), with none wrong. Most of the measurements were taken at second hand, and one doubtful one was left out.", "series": ["Elemental metals: Hall coefficients"], "doubts": ["Some of these results are doubtful; see the notes after them."], "with_the_phonons'_scattering": {"method": "The linearised Boltzmann equation was solved at 295 K, at each functional's own 0 K lattice and without spin–orbit coupling, with harmonic phonons and their couplings from density-functional perturbation theory. It leaves out thermal expansion, anharmonicity, defects and all other scattering. The mean free path is ρλ over the resistivity, averaged over three axes.", "by_method": {"r²SCAN": {"Hall_coefficient_1e-10_m3_C": -3.75, "resistivity_uohm_cm": 6.03, "mean_free_path_nm": 21.1, "Hall_mobility_cm2_V_s": 62.0, "cell_lengths_A": [5.567, 5.567, 5.567]}, "PBEsol": {"Hall_coefficient_1e-10_m3_C": -2.34, "resistivity_uohm_cm": 9.94, "mean_free_path_nm": 12.6, "Hall_mobility_cm2_V_s": 24.0, "cell_lengths_A": [5.455, 5.455, 5.455]}, "RPBE": {"Hall_coefficient_1e-10_m3_C": -3.05, "resistivity_uohm_cm": 6.58, "mean_free_path_nm": 19.0, "Hall_mobility_cm2_V_s": 46.0, "cell_lengths_A": [5.621, 5.621, 5.621]}}, "the_resistivity's_lab_check": "This method passed its lab check on elemental metals. At room temperature the main method differed from the measured phonon-limited resistivities of 7 nonmagnetic cubic metals by 8% on average (6 too low), and gave no value for one hexagonal one. In the one magnet, whose scattering by spins it leaves out, it was 55% too low. It differed from less certain values for Ru by 13% on average (all too low)."}, "Hall_coefficient_at_295_K_for_assumed_scattering_1e-10_m3_C": {"r²SCAN": {"equal_mean_free_paths": -0.293, "equal_relaxation_times": -3.4}, "PBEsol": {"equal_mean_free_paths": -0.366, "equal_relaxation_times": -2.01}, "LAK": {"equal_mean_free_paths": 0.005, "equal_relaxation_times": -3.94}, "HSE06": {"equal_mean_free_paths": -0.236, "equal_relaxation_times": -3.15}}, "its_mean_for_equal_paths": {"sign": "It's within 0.05e-10 m³/C of zero in at least one method, so its sign is unsure.", "range_across_methods_1e-10_m3_C": 0.371, "as_percent_of_their_mean_size": 160.0}, "from_that_mean": {"r²SCAN": {"sign": "as of electrons", "Hall_density_1e22_per_cm3": 21.3, "Hall_density_per_atom": 9.19, "Hall_mobility_for_each_nm_of_path_cm2_V_s": 0.23}, "PBEsol": {"sign": "as of electrons", "Hall_density_1e22_per_cm3": 17.1, "Hall_density_per_atom": 7.36, "Hall_mobility_for_each_nm_of_path_cm2_V_s": 0.295}, "HSE06": {"sign": "as of electrons", "Hall_density_1e22_per_cm3": 26.5, "Hall_density_per_atom": 11.4, "Hall_mobility_for_each_nm_of_path_cm2_V_s": 0.182}}, "by_band_in_r²SCAN_for_equal_paths": {"about": "The bands near the Fermi level, upwards in energy, but for those with next to no part. Two that a screw axis sticks together on a face of the zone count as one.", "bands": [{"percent_of_the_conductivity": 48.5, "part_of_the_mean_Hall_coefficient_1e-10_m3_C": 2.79}, {"percent_of_the_conductivity": 51.5, "part_of_the_mean_Hall_coefficient_1e-10_m3_C": -3.08}]}, "magnetoresistance": {"about": "The rise of the resistivity in a field, in % and to no finer than 0.001, for equal paths. It depends only on the field times the path. A mean is over fields and currents along x, y and z. These values have no lab check.", "transverse_mean": {"r²SCAN": {"100 T nm": 1.7, "1000 T nm": 42.0}, "PBEsol": {"100 T nm": 2.2, "1000 T nm": 43.0}, "LAK": {"100 T nm": 1.5, "1000 T nm": 45.0}, "HSE06": {"100 T nm": 1.5, "1000 T nm": 42.0}}, "longitudinal_mean": {"r²SCAN": {"100 T nm": 1.5, "1000 T nm": 33.0}, "PBEsol": {"100 T nm": 2.0, "1000 T nm": 36.0}, "LAK": {"100 T nm": 1.2, "1000 T nm": 34.0}, "HSE06": {"100 T nm": 1.3, "1000 T nm": 33.0}}}, "Fermi_surface": {"r²SCAN": {"rho_lambda_1e-16_ohm_m2": 12.7, "mean_speed_1e5_m_s": 5.63, "ballistic_conductance_1e15_S_m2": {"(001)": 0.617, "(110)": 0.581, "(111)": 0.576}}, "PBEsol": {"rho_lambda_1e-16_ohm_m2": 12.4, "mean_speed_1e5_m_s": 4.6, "ballistic_conductance_1e15_S_m2": {"(001)": 0.645, "(110)": 0.59, "(111)": 0.586}}, "LAK": {"rho_lambda_1e-16_ohm_m2": 14.1, "mean_speed_1e5_m_s": 5.88, "ballistic_conductance_1e15_S_m2": {"(001)": 0.55, "(110)": 0.525, "(111)": 0.52}}, "HSE06": {"rho_lambda_1e-16_ohm_m2": 12.9, "mean_speed_1e5_m_s": 6.99, "ballistic_conductance_1e15_S_m2": {"(001)": 0.602, "(110)": 0.574, "(111)": 0.567}}}, "at_0_K": {"Hall_coefficient_1e-10_m3_C": {"r²SCAN": {"equal_mean_free_paths": -0.259, "equal_relaxation_times": -3.42}}, "largest_change_of_a_component_with_finer_meshes_and_sheets_in_r²SCAN": {"equal_mean_free_paths": {"1e-10_m3_C": 0.002, "percent_of_the_largest_component": 0.8}, "equal_relaxation_times": {"1e-10_m3_C": 0.003, "percent_of_the_largest_component": 0.1}}}, "copper_calculated_likewise": {"Hall_coefficient_at_295_K_1e-10_m3_C": {"with_the_phonons'_scattering": {"r²SCAN": -0.399, "PBEsol": -0.389, "RPBE": -0.477}, "equal_mean_free_paths": {"r²SCAN": -0.357, "PBEsol": -0.358, "LAK": -0.35, "HSE06": -0.375}, "equal_relaxation_times": {"r²SCAN": -0.452, "PBEsol": -0.453, "LAK": -0.444, "HSE06": -0.472}}, "transverse_magnetoresistance_at_100_T_nm_percent": {"r²SCAN": 0.027, "PBEsol": 0.027, "LAK": 0.027, "HSE06": 0.028}}, "structure_in_r²SCAN": {"conventional_cell": {"lengths_A": [5.567, 5.567, 5.567], "angles_deg": [90.0, 90.0, 90.0]}, "primitive_vectors_A": [[0.0, 2.7835, 2.7835], [2.7835, 0.0, 2.7835], [2.7835, 2.7835, 0.0]], "fractional_sites": [["Ca", 0.0, 0.0, 0.0]]}, "notes_on_the_results": {"doubts": ["In r²SCAN the search found a spin-polarised state 18 meV an atom lower, with next to no net moment on any atom. It wasn't taken, so the values are those of the state without spin. r²SCAN tends to overstate metals' magnetism, so the real crystal may have no such state.", "In r²SCAN its bands' parts of the mean Hall coefficient for equal paths nearly cancel, so unequal scattering could change even its sign."]}, "run_times": ["r²SCAN relaxation of the crystal, with a search for lower electronic states, in our DFT code (1 atoms): 40 s on 32 vCPUs (Intel Xeon).", "r²SCAN Fermi sheets at 295 K, with their orbits in a magnetic field, in our DFT code (1 atoms): 151 s on 16 vCPUs (AMD EPYC).", "r²SCAN Fermi sheets at 0 K, with their orbits in a magnetic field, in our DFT code, 2 runs (1 atoms): 9 to 15 s each on 16 vCPUs (AMD EPYC).", "PBEsol Fermi sheets at 295 K, with their orbits in a magnetic field, in our DFT code, in which at least one calculation stopped for want of memory: 50 s on 16 vCPUs (AMD EPYC 9755).", "PBEsol Fermi sheets at 295 K, with their orbits in a magnetic field, in our DFT code (1 atoms): 42 s on 16 vCPUs (Intel Xeon).", "LAK Fermi sheets at 295 K, with their orbits in a magnetic field, in our DFT code (1 atoms): 72 s on 16 vCPUs (Intel Xeon).", "HSE06 Fermi sheets at 295 K, with their orbits in a magnetic field, in our DFT code (1 atoms): 64 s on 16 vCPUs (AMD EPYC).", "r²SCAN phonons and their Hall coefficient, in our DFT code (1 atoms): 129 s on 32 vCPUs (Intel Xeon).", "PBEsol relaxation of the crystal, with a search for lower electronic states, in our DFT code (1 atoms): 14 s on 32 vCPUs (AMD EPYC).", "PBEsol phonons and their Hall coefficient, in our DFT code (1 atoms): 183 s on 32 vCPUs (Intel Xeon).", "RPBE relaxation of the crystal, with a search for lower electronic states, in our DFT code (1 atoms): 12 s on 32 vCPUs (Intel Xeon).", "RPBE phonons and their Hall coefficient, in our DFT code (1 atoms): 94 s on 32 vCPUs (Intel Xeon).", "PBEsol Fermi sheets at 295 K, for the sum over their triangles, in our DFT code (1 atoms): 28 s on 16 vCPUs (Intel Xeon)."]}